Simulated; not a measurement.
{"formula": "ZnInAlO4", "space_group": "Cmcm", "property": "point defect", "of": {"defect": "In on Al's site"}, "method": {"name": "HSE06 supercell at one k-point, with the atoms held where r²SCAN left them after a search in PBEsol, and corrected for its size", "program": "VASP 6.6.1, with our DFT code for the band gap and the permittivities, and pydefect 0.10.1 for the correction", "known_error": "This sort of defect wasn't checked systematically, but donors' levels deeper than 0.1 eV were 0.3 eV from measured ones on average, and anion vacancies' 0.5 eV."}, "notes": ["Charges from +2 to −2 were calculated, in a supercell of 84 atoms whose images lie 9.7 Å apart. There, at one mean-value k-point, away from Γ, VASP relaxed 17 defect structures with PBEsol, and then, with r²SCAN, the best at each charge that the defect held. A relaxation stops, often at its first step in the second functional, once it is predicted to gain under 4 meV more in the first or 8 meV in the second, and that gain is counted. One that runs out of steps may have up to 50 meV left. The size correction (after Kumagai and Oba) uses a static permittivity of 8.0 to 18.5 by axis.", "An electron that might trap itself beside it wasn't sought.", "The remaining notes are on the crystal's structure and ground state.", "The gap of an oxide of Zn, Cd, In or tetravalent Sn in r²SCAN is often half the real one."], "caution": "Some of these results are doubtful; see the notes after them.", "values": {"stable_charges": null, "transition_levels": null}, "structure": {"cell": {"a": 5.771, "b": 8.797, "c": 6.348}, "sites": [["Zn", "4c", 0, 0.3353, 0.25], ["In", "4a", 0, 0, 0], ["Al", "4c", 0, 0.6494, 0.25], ["O", "8f", 0, 0.2409, 0.5213], ["O", "8g", 0.2355, 0.5143, 0.25]], "relaxed_in": "r²SCAN", "starting_structure": "a calculated one from the Alexandria database"}, "ground_state": {"method": "r²SCAN", "program": "our DFT code", "energy_above_hull_meV_per_atom": 92, "magnetic_order": "none"}, "notes_on_the_results": {"notes": ["VASP then ran HSE06 on two of the defect's structures and on the perfect cell, with the atoms held. Those are the states that were stable in r²SCAN or might become so, and the hybrid hasn't tested any other charge. The valence-band top is the perfect cell's highest level, moved by r²SCAN's step from its k-point to the true top, and the gap of 3.3 eV is HSE06's by our DFT code.", "Its levels in HSE06 aren't settled, since the study in r²SCAN, with self-interaction taken out, traps a hole on it, and the hybrid binds it less than that study does, and by under 0.6 eV if at all, on a structure from that study.", "Counting from the valence-band top, the study from r²SCAN's energies, in the same gap, has (+1/0) at 0.66 eV. That study's energy at a charge of +1 isn't plain r²SCAN's, whose self-interaction tends to spread a carrier. The trapped hole's energy is taken from its orbital, as calculated in the same structure without that carrier. Not all of that study's levels are settled.", "These further numbers aren't settled. By HSE06's own states, at +1 and 0, (+1/0) lies 0.24 eV above the valence-band top."]}, "run_times": {"this_property": ["Our DFT code, r²SCAN single point (14 atoms, 60 k-points): 17 s on 4 vCPUs (Intel Xeon).", "Our DFT code, HSE06 single point (14 atoms, 64 k-points): 25 s on 16 vCPUs (AMD EPYC).", "Our DFT code, r²SCAN single point with band energies (14 atoms, 180 k-points, bands at 4 k-points): 10 s on 4 vCPUs (Intel Xeon 6975P-C).", "Our DFT code, r²SCAN DFPT Γ-point phonons, permittivity and Born charges with their ground state (14 atoms, 90 k-points, further k-points of its own for the field's response): 3.3 min on 4 vCPUs (Intel Xeon Platinum 8375C).", "pydefect, finite-size charge corrections, 21 runs: 2 to 5 s each on 4 vCPUs, summing to 54 s.", "Its runs, timed or not, include those on the perfect crystal, and the semilocal search for the defect's structures."]}}